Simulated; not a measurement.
{"formula": "Rb2HgZr3O8", "space_group": "R3m", "property": "orbital make-up of the electronic states", "method": {"name": "r²SCAN, with Löwdin's projections of the states", "program": "our DFT code", "known_error": "In our tests on 61 crystals, our DFT code and VASP agreed within 0.05 eV on a centre and 1 point on a share nine times in ten, but another choice of orbitals often changes a share by 10 to 60% of itself, and typically moves a centre by 0.1 eV, or by 0.3 for an early metal's d and 0.7 for a metal's p."}, "notes": ["Our DFT code projects the states on free atoms' orbitals, made orthogonal by Löwdin's method, and our own script averages over energy, so counts and shares are approximate.", "A shell's centre is the mean energy of the middle 80% of its filled states, over all its element's atoms, and its marks are the means around their 10% and 90% points. Its count includes its share of the bonds, so a formally empty shell has one too.", "What a shell has below the lowest energy that is counted, as in the 2s bands of N, O and F, is left out, so its count can be short.", "Energies are from the valence-band top, and states are counted down to −12 eV, or −17 for Rb 4p and Hg 5d. A shell may have gaps between its marks, so its centre is a mean and needn't be a level. Weight in a distant band can pull a mark far out, and the centre too.", "The shares of the highest filled and the lowest empty state are means over any states that are degenerate with them. Those within 0.3 eV can differ, since a flatter band nearby can outweigh that state.", "These states are calculated without spin–orbit coupling, which would split Hg 5d and Rb 4p.", "The remaining notes are on the crystal's structure and ground state.", "The gap in r²SCAN is typically 20 to 30% too narrow, by our tests."], "caution": "Some of these results are doubtful; see the notes after them.", "values": {"filled_shells": {"Rb 4p": {"electrons_per_atom": 6.0, "centre_eV": -9.2, "lower_mark_eV": -9.5, "upper_mark_eV": -9.0}, "Hg 5d": {"electrons_per_atom": 9.8, "centre_eV": -5.12, "lower_mark_eV": -5.7, "upper_mark_eV": -2.2}, "Zr 4d": {"electrons_per_atom": 1.8, "centre_eV": -2.76, "lower_mark_eV": -4.0, "upper_mark_eV": -1.3}, "O 2p": {"electrons_per_atom": 5.0, "centre_eV": -1.81, "lower_mark_eV": -3.7, "upper_mark_eV": -0.5}}, "shares_within_0.3_eV_of_the_valence_band_top_percent": {"O 2p": 83, "Hg 5d": 12, "Zr 4d": 2, "the rest": 3}, "shares_within_0.3_eV_of_the_conduction_band_bottom_percent": {"O 2p": 20, "Zr 4d": 4, "Hg 5d": 2, "the rest": 74}, "shares_of_the_highest_filled_state_percent": {"O 2p": 82, "Hg 5d": 13, "Zr 4d": 1, "the rest": 3}, "shares_of_the_lowest_empty_state_percent": {"O 2p": 17, "Zr 4d": 3, "Hg 5d": 3, "the rest": 78}}, "structure": {"cell": {"a": 6.575, "c": 20.355}, "sites": [["Rb", "3a", 0, 0, 0], ["Rb", "3a", 0, 0, 0.3609], ["Hg", "3a", 0, 0, 0.5581], ["Zr", "9b", 0.1688, 0.8312, 0.8308], ["O", "3a", 0, 0, 0.2191], ["O", "3a", 0, 0, 0.7823], ["O", "9b", 0.1504, 0.8496, 0.1158], ["O", "9b", 0.1882, 0.8118, 0.5557]], "relaxed_in": "r²SCAN", "starting_structure": "a calculated one from the Alexandria database"}, "ground_state": {"method": "r²SCAN", "program": "our DFT code", "energy_above_hull_meV_per_atom": 83, "magnetic_order": "none"}, "notes_on_the_results": {"notes": ["The highest energy at which Rb 4p holds most of the states is −8.89 eV, and the next band begins 3.15 eV above that.", "The rest of the states lies in shells that aren't named, such as most elements' outer s, or in no orbital, as between the atoms. At the conduction-band bottom it is so large that the named shells are a poor description. Most metals' empty p shells aren't projected on, so their neighbours' counts and shares take in part of that weight."]}, "run_times": {"this_property": ["Our DFT code, r²SCAN single point with density of states (14 atoms, 5×5×5 k-mesh, 10×10×10 k-mesh for the density of states): 43 s on 16 vCPUs (Intel Xeon)."]}}